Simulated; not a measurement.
{"formula": "BaGeRuO5", "space_group": "C2/c", "property": "altermagnetism and spin splitting", "method": {"name": "r²SCAN", "program": "dft", "known_error": "Its classing of a given order agreed with a second analysis for all 137 antiferromagnets in our tests, so it is as sure as the calculated order and structure."}, "notes": ["The remaining notes are on the crystal's structure and ground state.", "r²SCAN can choose the wrong magnetic order, or give one to a crystal that really has none."], "caution": "The crystal's structure or ground state is in some doubt; see the notes after the results.", "values": {"is_altermagnet": false, "largest_spin_moment_within_a_sphere_μB": 0.8, "best_other_order_less_best_altermagnet_meV_per_magnetic_atom": -1.8}, "structure": {"cell": {"a": 6.975, "b": 9.457, "c": 7.263, "beta": 113.86}, "sites": [["Ba", "4e", 0, 0.34, 0.25], ["Ge", "4e", 0, 0.6963, 0.25], ["Ru", "4a", 0, 0, 0], ["O", "4e", 0, 0.0458, 0.25], ["O", "8f", 0.0963, 0.2016, 0.6036], ["O", "8f", 0.1939, 0.4188, 0.916]], "relaxed_in": "r²SCAN", "starting_structure": "a calculated one from the Alexandria database"}, "ground_state": {"method": "r²SCAN", "program": "dft", "energy_above_hull_meV_per_atom": 56, "magnetic_order": "antiferromagnetic"}, "notes_on_the_results": {"notes": ["In the calculated order, spins are opposed in all of the Ru–Ru pairs at 3.63 Å. The real crystal's pattern can be another.", "It isn't an altermagnet, since a translation takes one spin's atoms to the other's, which makes the two spins' bands the same at every k-point. Of the orders that were searched, the best altermagnet lies 1.8 meV per Ru higher. That compares the best order of each sort on the structure and k-points of the search's rougher runs, and so leaves out what each gains by relaxing.", "The remaining notes are on the crystal's structure and ground state.", "Without a U, the gap in r²SCAN of a compound with moments on an open d shell can be several times too narrow.", "The ground state leaves out spin–orbit coupling, which is strong on Ru, and can change or remove the moments, and with them the order and any gap."]}}